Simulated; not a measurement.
{"formula": "BaMg5", "space_group": "P6/mmm", "property": "relaxed structure and formation energy", "method": {"name": "r²SCAN", "program": "dft", "known_error": "On alloys and other crystals with few anions or none in our tests, it missed measured formation enthalpies by 0.05 eV per atom and volumes by 1.5% on average. Its competing phases and elements may have used any of our builds. Put on one zero, their energies agreed within 0.13 meV per atom in nine of ten, but about one magnetic run in fifty ended in another state."}, "notes": ["A learned potential took the relaxation's first steps, and DFT finished it. No distortion of lower symmetry was looked for, except any that an order of spins or orbitals brings, so the crystal may be unstable against one.", "The hull is built from a list of measured and predicted phases of these elements, in the same method. Most of those were relaxed by a learned potential and then loosely by DFT, which in a few left the potential's cell as it was.", "The states at the Fermi level are averaged over about 0.1 eV.", "A label such as Mg1 counts that element's sites, in the structure's order.", "The formation energy is relative to bcc Ba and hcp Mg."], "caution": "Some of these results are doubtful; see the notes after them.", "values": {"formation_energy_eV_per_atom": -0.07, "energy_above_hull_meV_per_atom": 7, "cohesive_energy_eV_per_atom": 1.84, "band_gap_eV": 0.0, "states_at_fermi_level_per_eV_per_atom": 0.56, "unenhanced_sommerfeld_coefficient_mJ_per_K2_per_mol_of_atoms": 1.33, "density_g_per_cm3": 2.45, "volume_Å3_per_atom": 29.21, "magnetic_order": "none", "dimensions_of_bonding": 3, "is_polar": false, "nearest_neighbours_Å": {"Mg–Mg": 3.12, "Ba–Mg": 3.65}, "neighbours": {"Ba": "18 Mg (6 at 3.65 and 12 at 4.05 Å)", "Mg1": "9 Mg (6 at 3.12 and 3 at 3.65 Å) and 3 Ba at 3.65 Å", "Mg2": "8 Mg (4 at 3.12 and 4 at 3.16 Å) and 4 Ba at 4.05 Å [icosahedron]"}, "lowest_mixture_of_other_formulas": [{"formula": "Ba6Mg23", "space_group": "Fm-3m", "share_of_atoms": 0.604, "formation_energy_eV_per_atom": -0.084, "structure_is_from": "the Materials Project"}, {"formula": "Ba2Mg17", "space_group": "R-3m", "share_of_atoms": 0.396, "formation_energy_eV_per_atom": -0.068, "structure_is_from": "the Materials Project"}], "energy_above_that_mixture_meV_per_atom": 7}, "structure": {"cell": {"a": 6.32, "c": 5.068}, "sites": [["Ba", "1a", 0, 0, 0], ["Mg", "2c", "1/3", "2/3", 0], ["Mg", "3g", 0.5, 0, 0.5]], "relaxed_in": "r²SCAN", "before_relaxation": {"source": "a calculated one from the Open Quantum Materials Database", "space_group": "P6/mmm", "cell": {"a": 6.323, "c": 5.06}, "sites": [["Ba", "1a", 0, 0, 0], ["Mg", "2c", "1/3", "2/3", 0], ["Mg", "3g", 0.5, 0, 0.5]]}}, "notes_on_the_results": {"notes": ["Learned potentials relaxed some other structures of this formula and put them higher, and DFT didn't calculate them, so one may still be lower. The nearest is in space group Cmcm, and is estimated to lie about 45 meV per atom higher.", "The relaxed crystal is itself among the listed phases, one built by analogy with a form of SrMg₅.", "No moments survive from a start with parallel spins."]}, "run_times": {"relaxation_and_ground_state": ["The learned potential PET-MAD, first guess at the structure, which DFT may not use (6 atoms): 11 s on 4 vCPUs (AMD EPYC).", "r²SCAN single point, 4 runs (6 atoms): from 6 s (252 k-points, light settings) to 10 s (252 k-points, spin-polarised, light settings) on 4 vCPUs (AMD EPYC), summing to 33 s.", "r²SCAN relaxation (6 atoms, 288 k-points, 4 steps): 10 s on 4 vCPUs (AMD EPYC).", "r²SCAN relaxation (6 atoms, 640 k-points, 4 steps): 7 s on 16 vCPUs (AMD EPYC).", "r²SCAN single point with band energies (6 atoms, 392 k-points, bands at 136 k-points): 13 s on 4 vCPUs (AMD EPYC).", "Together these used 6.3 vCPU-minutes."]}}